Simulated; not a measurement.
{"formula": "Cs3MnF7", "space_group": "P4/mbm", "property": "electronic permittivity and Born charges", "method": {"name": "HSE06 perturbation theory, with the ions held, on the structure from r²SCAN+U (U = 1.7 eV on Mn), in its magnetic order", "program": "dft", "known_error": "In our tests of HSE06 on 15 magnetic insulators, beside four in which it gave no value or didn't finish, the electronic permittivity was typically 6% from the measured one, and no crystal's mean error was much over 10%, except in two compounds of Eu, whose values were 20 and 51% too high."}, "notes": ["The indices and the reflectance, at normal incidence, hold well below the gap and above the vibrations, and the polarisability is by Clausius and Mossotti's relation. A single permittivity is a mean over directions, and the single index and the reflectance follow from the mean electronic permittivity. The principal indices are listed lowest first, and the birefringence is their spread.", "Tensors have x along a and y in the plane of a and b, and a Born tensor is that of the atom at its site's listed position, with a row for each direction of the field. An element's sites are numbered in the structure's order.", "The structure's stability wasn't tested in HSE06.", "The remaining notes are on the crystal's structure and ground state.", "In our tests on five chlorides and bromides, the gap in r²SCAN with a U was up to 1.5 eV too narrow. We have tested no fluoride, whose gap may be several eV too narrow.", "r²SCAN+U can choose the wrong magnetic order, or give one to a crystal that really has none."], "caution": "The crystal's structure or ground state is in some doubt; see the notes after the results.", "structure": {"cell": {"a": 8.337, "c": 6.24}, "sites": [["Cs", "2a", 0, 0, 0], ["Cs", "4h", 0.1914, 0.6914, 0.5], ["Mn", "2d", 0, 0.5, 0], ["F", "2b", 0, 0, 0.5], ["F", "4g", 0.1537, 0.6537, 0], ["F", "8k", 0.3919, 0.8919, 0.2072]], "relaxed_in": "r²SCAN+U (U = 1.7 eV on Mn)", "starting_structure": "a measured one from the Crystallography Open Database"}, "values": {"electronic_permittivity": 2.34, "refractive_index": 1.53, "principal_refractive_indices": [1.524, 1.524, 1.541], "birefringence": 0.016, "reflectance_below_the_gap": 0.044, "electronic_polarisability_Å3_per_formula_unit": 16.0, "electronic_permittivity_tensor": [[2.32, 0, 0], [0, 2.32, 0], [0, 0, 2.37]], "born_charges_e": [{"site": "Cs1", "mean": 1.33, "tensor": [[1.34, 0.03, 0], [-0.03, 1.34, 0], [0, 0, 1.31]]}, {"site": "Cs2", "mean": 1.37, "tensor": [[1.34, 0.02, 0], [0.02, 1.34, 0], [0, 0, 1.44]]}, {"site": "Mn", "mean": 3.6, "tensor": [[3.51, 0.08, 0], [0.08, 3.51, 0], [0, 0, 3.79]]}, {"site": "F1", "mean": -1.3, "tensor": [[-1.32, 0.03, 0], [-0.03, -1.32, 0], [0, 0, -1.27]]}, {"site": "F2", "mean": -1.04, "tensor": [[-1.2, -0.53, 0], [-0.53, -1.2, 0], [0, 0, -0.71]]}, {"site": "F3", "mean": -1.08, "tensor": [[-0.95, -0.29, 0.44], [-0.29, -0.95, 0.44], [0.46, 0.46, -1.32]]}]}, "ground_state": {"method": "r²SCAN+U", "program": "dft", "energy_above_hull_meV_per_atom": 0, "magnetic_order": "ferromagnetic", "kind_of_order_is_decided_in_this_method": false}, "notes_on_the_results": {"notes": ["The remaining notes are on the crystal's structure and ground state.", "The magnetic order is undecided, since the lowest states are too close to rank with confidence."]}, "run_times": {"this_property": ["HSE06 single point (22 atoms, 3×3×3 k-mesh, spin-polarised): 34 s on 16 vCPUs (AMD EPYC).", "HSE06 DFPT permittivity and Born charges with their ground state (22 atoms, 3×3×3 k-mesh, further k-points of its own for the field's response, spin-polarised): 5.6 min on 32 vCPUs (Intel Xeon).", "Together these used 3.2 vCPU-hours."]}}